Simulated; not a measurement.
{"formula": "Cs2RbCu2Br6", "space_group": "P-1", "property": "electric field gradients and quadrupole couplings", "method": {"name": "r²SCAN+U+rVV10 (U = 3 eV on Cu)", "program": "dft", "known_error": "In our tests on 74 crystals, none a known magnet or with a U, 83 quadrupole couplings lay typically 10% from the measured ones, but small ones can be far off, and in four salts with nearly degenerate d orbitals Fe's Mössbauer splittings were mostly 1.6 to 3 times too large."}, "notes": ["The gradients are for atoms at rest. Vzz is the tensor's principal value of largest size. A coupling is the size of eQVzz/h, for the isotope's tabulated quadrupole moment Q (Stone, IAEA, INDC(NDS)-0833, 2021). A site's number counts its element's sites in the structure's order.", "The gradients are those of the magnetic state, whose order, uneven filling of the orbitals or slight distortion can give a site a gradient or an asymmetry that the structure's symmetry forbids. Where it makes a site's atoms differ, the largest is given. An NQR line leaves out the hyperfine field of that order, which would split it.", "The remaining notes are on the crystal's structure and ground state.", "r²SCAN+U+rVV10 can choose the wrong magnetic order, or give one to a crystal that really has none."], "caution": "The crystal's structure or ground state is in some doubt; see the notes after the results.", "structure": {"cell": {"a": 7.083, "b": 7.271, "c": 8.853, "alpha": 104.23, "beta": 100.71, "gamma": 110.25}, "sites": [["Cs", "2i", 0.4334, 0.6823, 0.2957], ["Rb", "1a", 0, 0, 0], ["Cu", "2i", 0.1663, 0.562, 0.6626], ["Br", "2i", 0.0442, 0.2592, 0.4131], ["Br", "2i", 0.15, 0.3993, 0.8662], ["Br", "2i", 0.4792, 0.1757, 0.2605]], "relaxed_in": "r²SCAN+U+rVV10 (U = 3 eV on Cu)", "starting_structure": "a calculated one from the Alexandria database"}, "values": {"sites": {"Cs": {"Vzz_1e21_V_per_m2": 2.66, "asymmetry": 0.64, "isotope": "133Cs", "quadrupole_coupling_size_MHz": 0.221, "highest_NQR_line_MHz": 0.045}, "Rb": {"Vzz_1e21_V_per_m2": 4.35, "asymmetry": 0.41, "isotope": "87Rb", "quadrupole_coupling_size_MHz": 14.0, "highest_NQR_line_MHz": 7.21}, "Cu": {"Vzz_1e21_V_per_m2": -7.68, "asymmetry": 0.09, "Vzz_axis": "at 51° to its shortest bond (to Br)", "isotope": "63Cu", "quadrupole_coupling_size_MHz": 40.9, "highest_NQR_line_MHz": 20.5}, "Br1": {"Vzz_1e21_V_per_m2": 21.3, "asymmetry": 0.72, "isotope": "79Br", "quadrupole_coupling_size_MHz": 159, "highest_NQR_line_MHz": 85.9}, "Br2": {"Vzz_1e21_V_per_m2": 19.2, "asymmetry": 0.27, "isotope": "79Br", "quadrupole_coupling_size_MHz": 143, "highest_NQR_line_MHz": 72.6}, "Br3": {"Vzz_1e21_V_per_m2": 17.5, "asymmetry": 0.13, "isotope": "79Br", "quadrupole_coupling_size_MHz": 130, "highest_NQR_line_MHz": 65.3}}}, "ground_state": {"method": "r²SCAN+U+rVV10", "program": "dft", "energy_above_hull_meV_per_atom": 48, "magnetic_order": "antiferromagnetic"}, "notes_on_the_results": {"notes": ["By Löwdin's projections, Cu's d orbitals hold 9.71 electrons, and dxy + dx²−y² − (dxz + dyz)/2 − dz² is −0.23, with z along the axis of Vzz. These counts move charge from anions to cations, so they compare only between sites with like neighbours, and to about 0.03 electron. A positive imbalance makes Vzz more positive, but uneven p orbitals, which aren't counted, often outweigh it.", "The remaining notes are on the crystal's structure and ground state.", "The crystal's relaxation began in space group C2/m with 11 atoms in the primitive cell, and didn't keep that symmetry.", "The electrons with a U may settle in several states, and this is the lowest that a search found in this cell.", "Where a spin is spread over several atoms, as here, the gap in r²SCAN+U+rVV10 was mostly from a tenth to nearly all of HSE06's in our tests."]}, "run_times": {"this_property": ["r²SCAN+U+rVV10 single point with electric field gradients (22 atoms, 60 k-points, spin-polarised): 6.4 min on 16 vCPUs (Intel Xeon).", "r²SCAN+U+rVV10 single point (22 atoms, 60 k-points, spin-polarised): 2.2 min on 16 vCPUs (Intel Xeon).", "Together these used 2.3 vCPU-hours."]}}